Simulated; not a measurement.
{"formula": "C3H3N3O2", "space_group": "P2_1/c", "property": "refractive index and optical absorption", "method": {"name": "r²SCAN+rVV10 by independent particles, moved to HSE06's gap, without excitons, local fields, phonons or spin–orbit coupling", "program": "dft", "known_error": "In our tests on three crystals of molecules or rare-gas atoms the refractive index was 6 to 9% too high, partly because their relaxed cells are denser than the measured ones."}, "notes": ["Local fields, which are strong in a molecule or a molecular ion, would lower the index most along its bonds, and can halve the birefringence, though they hardly changed a carbonate's.", "The onsets rest on HSE06's gap, which is too narrow in such crystals, and leave out excitons, which lower a real edge and so take back much of that error, or reverse it. In our two tests, that gap lay 0.3 and 0.4 eV above the measured edge of absorption.", "Coordinates of k are in the reciprocal axes of the conventional cell.", "The remaining notes are on the crystal's structure and ground state.", "In a crystal of molecules, the gap in r²SCAN+rVV10 was typically 35 to 45% narrower than by G₀W₀ in our tests."], "structure": {"cell": {"a": 6.812, "b": 9.838, "c": 6.914, "beta": 116.66}, "sites": [["C", "4e", 0.0452, 0.0974, 0.3015], ["C", "4e", 0.2439, 0.6653, 0.4658], ["C", "4e", 0.253, 0.5252, 0.4773], ["H", "4e", 0.0186, 0.1165, 0.7636], ["H", "4e", 0.2005, 0.0923, 0.4444], ["H", "4e", 0.37, 0.0433, 0.0941], ["O", "4e", 0.3653, 0.6197, 0.0726], ["O", "4e", 0.4345, 0.2115, 0.7386], ["N", "4e", 0.0586, 0.7095, 0.293], ["N", "4e", 0.0679, 0.0155, 0.8049], ["N", "4e", 0.4004, 0.7423, 0.1077]], "relaxed_in": "r²SCAN+rVV10", "starting_structure": "a measured one from the Crystallography Open Database"}, "values": {"refractive_index_at_long_wavelengths": 1.85, "electronic_permittivity": 3.44, "refractive_index_at_589_nm": 1.94, "refractive_index_at_589_nm_by_polarisation": {"at 27° from c": 1.49, "at 53° from a": 2.09, "along b": 2.18}, "birefringence_at_long_wavelengths": 0.579, "birefringence_at_589_nm": 0.692, "abbe_number": 11, "onset_of_direct_absorption_at_1_per_μm_eV": 3.39, "onset_above_band_gap_eV": 0.01, "onset_of_direct_absorption_at_10_per_μm_eV": 3.54, "direct_absorption_at_589_nm_per_μm": 0, "efficiency_of_an_ideal_solar_cell_0.5_μm_thick_by_direct_absorption_percent": 1.7}, "ground_state": {"method": "r²SCAN+rVV10", "program": "dft", "energy_above_hull_meV_per_atom": 448, "magnetic_order": "none"}, "notes_on_the_results": {"notes": ["Every transition is moved up by 0.82 eV, which makes the least direct gap 3.39 eV, as in HSE06. That is also its band gap, to within 0.02 eV.", "The transition across r²SCAN+rVV10's least direct gap, at a point near k = (0.58, 0, −0.28), is weak: its Kane energy 2|p|²/m is 0.27 eV, as a mean over polarisations. The first transition at that point whose mean Kane energy is 1 eV or more lies 0.22 eV higher.", "Some polarisation reaches 1 per μm at 3.39 eV, and at 3.67 eV all of them do, a spread of 0.27 eV. The first polarisation lies at 39° from a and the last at 20° from c, 82° apart.", "Up to 10 eV, the mean ε₂, smoothed by 0.1 eV, has 5 peaks, of which the lowest in energy and the most prominent are 5.2 at 3.7 eV, 4.3 at 5.5 eV, 2.5 at 6.7 eV and 2.3 at 7.9 eV.", "The remaining notes are on the crystal's structure and ground state.", "Its volume ends 6% smaller than in the measured structure from which it began. The calculation leaves out thermal and zero-point expansion.", "Another structure of this formula, in space group P2_1/c too, made of separate C₃H₃O₂N₃ molecules whose atoms are bonded differently, lies 78 meV per atom below the crystal."]}, "run_times": {"this_property": ["HSE06 single point with band energies (44 atoms, 24 k-points, bands at 7 k-points): 28 s on 16 vCPUs (AMD EPYC).", "r²SCAN+rVV10 single point with independent-particle optics (44 atoms, 48 k-points, 187 bands, k·p interpolation between the k-points): 38 s on 16 vCPUs (AMD EPYC).", "r²SCAN+rVV10 single point with independent-particle optics (44 atoms, 48 k-points, 1 k-point for the optics, 61 empty bands): 20 s on 16 vCPUs (AMD EPYC).", "Together these used 23 vCPU-minutes."]}}